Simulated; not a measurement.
{"step": "H2* → 2 H*", "covered_by": "Me-amd*, 3 in the cell, or 1.9 a nm²", "abbreviations": {"Me-amd": "N,N'-dimethylacetamidinate, C4H9N2"}, "face": "Ru(0001)", "about": "Part of a network of reactions for the thermal atomic layer deposition of Ru on itself. The slab was cut from the crystal at rev-vdW-DF2's lattice (a = 2.711, c = 4.276 Å), and is 6.4 Å thick, with its lowest 50% of atoms held. In rev-vdW-DF2's tests of this slab with Cl, CO and an adatom, a finer k-mesh than the energies' moved an energy of adsorption by up to 0.01 eV (0.5%), a wider cell (where the site was the same) by 0.01 eV (0.6%), and more held layers by 0.07 eV (3.3%), where the percentages are of those energies' mean size.", "method": "Plane-wave PAW DFT in our DFT code. rev-vdW-DF2 made the structures and vibrations, from starts that learned potentials proposed, and r²SCAN+rVV10, optB88-vdW and RPBE are single points on those structures. optB88-vdW is close kin to rev-vdW-DF2, so their agreement shows little. RPBE has no dispersion, so it binds large fragments too weakly, to the slab and to each other. A star marks what is adsorbed. Energies are electronic, with no zero-point energy unless they say so. PET-MAD ran with D3 dispersion. The slab is Ru100, with its lowest 50 atoms held, in a cell of 1.59 nm² by 25 Å, with a dipole correction. Its k-mesh is 2×2 shifted for structures and 3×3 shifted for energies, which are extrapolated from a Gaussian smearing of 0.2 eV. Each energy had a search for lower electronic states. rev-vdW-DF2's also tested for a magnet, and the other methods have spin only where it found one. In a bond or a structure the slab's atoms are marked (s) and the layer's (l), and z is from the slab's highest atom under the layer alone. Atoms count as bonded within 1.22 times the sum of their covalent radii plus 0.1 Å, and hollows of different stacking aren't told apart. Wavenumbers are with the slab held still, so by the reduced mass the stretch of a bond to one of its atoms is too low, by up to about half where that atom is much the lighter. The layer is held still too, so the stretch of a heavy atom's bond to one of its light atoms can be several times too low. The layer's copies are spectators, and whatever the equation names is added to them. Every structure has that same count, which stay whole on the slab but are arranged anew, and its energy is taken against the layer alone, as its own search arranged it, which needn't be the lowest way. What is added can squeeze the spectators into the rest of a small cell, which can cost more than on a wide face at this coverage. Only a metal atom that is added, bare or in a complex, may bond to spectators, and not if one of its ligands is their like. Any other bond to one counts as another species, and so as another step. Whether such a layer would form, or last at a process's temperature, isn't tested here. Each reactant and product is at its lowest found, in a cell of its own with the whole layer. But H2* was sought by landing the free molecule, so a lower form may lie behind a barrier. A path may pass through such a form, and the values still count from the given one.", "the_layer_alone_in_rev-vdW-DF2": {"copies_by_their_bonds": {"N to 1 Ru; N to 2 Ru": 2, "N to 1 Ru (×2)": 1}}, "search": "The learned potential PET-MAD began 18 scans and 40 guesses with the bonds half made, tried tops in 64 further arrangements of the spectators, and refined the lowest. DFT tried 3 of its lowest paths, and a lower one may exist. Moves between sites, of the spectators too, are taken to be faster than the step.", "known_errors": ["Against 15 barriers of small molecules on Ru, Rh, Ir and NiAl, derived from measurements (three are those of functionals that match molecular beams, one of them RPBE), the mean absolute error was 0.41 eV (46% of the mean size) in rev-vdW-DF2, 0.50 (55%) in r²SCAN+rVV10, 0.35 (39%) in optB88-vdW and 0.16 (18%) in RPBE. On average rev-vdW-DF2 put the 7 from the gas 0.56 eV (77%) too low, the 5 splittings on the surface 0.29 eV (31%) too low and the 3 recombinations 0.28 eV (22%) too high. In rev-vdW-DF2, 29 differences between them of over 0.2 eV (0.87 on average) were 58% off, and 86% had the right sign. So rev-vdW-DF2 missed our pass mark (0.2 eV and 25%, with differences under 50% off and 85% right in sign). RPBE met it. Trends between faces are barely tested. No measured case had a halogen, a precursor or a large ligand, or was on Mo or a silicide.", "That check is of clean faces. Among spectators only two values were checked, water's binding among O on Ru and CO's barrier to burning among O on Rh (with 0.44 of a layer, against the measured 0.5), and the mean absolute error was 0.18 eV (20% of the mean size) in rev-vdW-DF2, 0.33 (37%) in r²SCAN+rVV10, 0.18 (21%) in optB88-vdW and 0.27 (30%) in RPBE. These are too few for a pass.", "A lower arrangement may exist. A fragment that is no step's reactant has seldom had such a start.", "Of 161 random states and tops on covered faces, a search twice as long from another seed found one lower by over 0.1 eV for 29 (18%), by 1.12 eV at most, and only a higher one for 25. It found one for 1 of the 2 that had none.", "In 14 random cases with no spin in the narrower cells, VASP's r²SCAN+rVV10 gave the saddles' heights over their two ends within 0.008 eV of this program's on average (1.0% of their mean size), and 0.04 eV at worst."], "outcome": "The top is a saddle that was converged on DFT's forces, with a negative curvature along its mode. DFT relaxations from its two sides gave the structures before and after it. Those could stop at 0.05 eV/Å, so either may be a shelf and no true minimum.", "top_above_the_reactants_eV": {"covered": {"rev-vdW-DF2": 0.13, "r²SCAN+rVV10": 0.18, "optB88-vdW": 0.06, "RPBE": -0.15, "range": "0.33 eV, 254% of their mean size (0.12 eV without RPBE)"}, "clean": {"rev-vdW-DF2": 0.04, "r²SCAN+rVV10": 0.02, "optB88-vdW": 0.05, "RPBE": 0.04}}, "top_above_the_free_molecule_eV": {"covered": {"rev-vdW-DF2": -0.36, "r²SCAN+rVV10": -0.47, "optB88-vdW": -0.37, "RPBE": -0.28, "range": "0.19 eV, 51% of their mean size (0.11 eV without RPBE)", "signs": "agree"}, "clean": {"rev-vdW-DF2": -0.49, "r²SCAN+rVV10": -0.67, "optB88-vdW": -0.39, "RPBE": -0.25}}, "top_above_the_products_eV": {"covered": {"rev-vdW-DF2": 0.7, "r²SCAN+rVV10": 0.65, "optB88-vdW": 0.78, "RPBE": 0.93, "range": "0.28 eV, 37% of their mean size (0.13 eV without RPBE)"}, "clean": {"rev-vdW-DF2": 0.75, "r²SCAN+rVV10": 0.79, "optB88-vdW": 0.72, "RPBE": 0.7}}, "reaction_energy_eV": {"covered": {"rev-vdW-DF2": -0.58, "r²SCAN+rVV10": -0.47, "optB88-vdW": -0.73, "RPBE": -1.08, "range": "0.61 eV, 85% of their mean size (0.26 eV without RPBE)", "signs": "agree"}, "clean": {"rev-vdW-DF2": -0.71, "r²SCAN+rVV10": -0.77, "optB88-vdW": -0.67, "RPBE": -0.66}}, "rise_of_the_top_from_the_clean_face_eV": {"rev-vdW-DF2": 0.13, "r²SCAN+rVV10": 0.2, "optB88-vdW": 0.02, "RPBE": -0.03, "range": "0.23 eV, of values near zero (0.18 eV without RPBE)", "signs": "too near zero to tell"}, "entrance": "PET-MAD pressed the molecule through the layer onto the slab and lifted it off in several ways, and DFT relaxed only the highest point of the lowest one or two, with the height of its centre held and springs that keep its bonds from stretching far, which can raise it. A point whose layer then moved by over 0.8 Å is passed over, so the easiest way in may be lower. It lay 4.6 Å from the slab, and at 0.02 eV against the free molecule in rev-vdW-DF2. So no clear barrier over the gas was seen, but the potential may hide one further in.", "rates": {"about": "By transition-state theory, at kT/h over the highest in free energy of the top and the two sides, with no tunnelling, diffusion or count of equivalent paths. Where two fragments meet, a constant is per site, and is to be multiplied by both coverages. The adsorbate's atoms vibrate harmonically on a rigid slab, with imaginary modes and those under 50 cm⁻¹ raised to that, which understates the entropy of what is loosely bound. They leave out the layer's own vibrations and the entropy of its arrangements.", "°C": [200, 300, 400], "forward": {"rev-vdW-DF2_zero_point_change_to_the_top_eV": -0.04, "rev-vdW-DF2_prefactor_over_the_top_at_300_°C_per_s": "8.6e+12", "log10_rate_constant_per_s": {"rev-vdW-DF2": [12.0, 12.2, 12.3], "r²SCAN+rVV10": [11.4, 11.7, 11.9], "optB88-vdW": [12.7, 12.8, 12.8], "RPBE": [13.0, 13.1, 13.1], "range": [1.6, 1.4, 1.2], "range_without_RPBE": [1.3, 1.1, 0.9]}}, "backward": {"rev-vdW-DF2_zero_point_change_to_the_top_eV": -0.05, "rev-vdW-DF2_prefactor_over_the_top_at_300_°C_per_s": "6.0e+13", "log10_rate_constant_per_s": {"rev-vdW-DF2": [6.7, 8.0, 9.0], "r²SCAN+rVV10": [7.3, 8.5, 9.4], "optB88-vdW": [5.8, 7.3, 8.4], "RPBE": [2.4, 4.6, 6.1], "range": [4.9, 3.9, 3.3], "range_without_RPBE": [1.5, 1.2, 1.0]}}, "from_the_gas": {"about": "Of an ideal gas that is trapped at every collision, and then either leaves or takes this step, on 15 sites a nm². It assumes a free way to where the path begins, which may be a ready hole in the layer, so the real chance may be orders of magnitude lower.", "collisions_per_site_and_s_at_10_Pa": [57000.0, 52000.0, 48000.0], "log10_chance_per_collision_if_the_way_in_is_free": {"rev-vdW-DF2": [0.0, 0.0, 0.0], "r²SCAN+rVV10": [0.0, 0.0, 0.0], "optB88-vdW": [0.0, 0.0, 0.0], "RPBE": [-0.3, -0.3, -0.4], "range": [0.3, 0.3, 0.4], "range_without_RPBE": [0.0, 0.0, 0.0]}}}, "in_rev-vdW-DF2": {"apart": {"H2*": "H to 1 Ru (×2)", "H*": "H to 3 Ru"}, "along_the_path": {"before": {"eV_against_the_top_on_the_structures_mesh": -0.01, "parting_H1–H2_Å": 0.95, "bonded": "H to 1 Ru (×2)"}, "top": {"eV_against_the_top_on_the_structures_mesh": 0.0, "parting_H1–H2_Å": 1.11, "bonded": "H to 1 Ru (×2)"}, "after": {"eV_against_the_top_on_the_structures_mesh": -0.76, "parting_H1–H2_Å": 2.74, "bonded": "H to 3 Ru (×2)"}}, "at_the_top": {"bonds_to_the_slab_Å": {"H1–Ru(s)": [1.67], "H2–Ru(s)": [1.68]}, "bader_charge_e": -0.15, "bader_charges_e": {"H1": -0.08, "H2": -0.06}, "work_function_eV": {"the_layer_alone": 3.1, "with_it": 3.25}, "wavenumbers_cm-1": "663i 171 248 372 1812 1873", "to_the_nearest_spectators_Å": ["H1–H(l) 2.45", "H1–H(l) 3.73", "H2–H(l) 5.03"], "structure_Å": "H1 0.00 0.00 1.63; H2 -1.06 -0.33 1.51; Ru(s) -0.40 0.01 0.01; H(l) 0.13 2.37 2.20; H(l) 3.28 0.74 3.23; H(l) -5.55 -1.78 3.23"}}, "notes": ["Some of the clean face's values are from a cell of another width.", "Where a top lies below the reactants or the products, the barrier is only the rise to the higher of those."], "doubts": ["Some of these results are doubtful; see the notes after them."], "notes_on_the_results": {"doubts": ["On PET-MAD 9 of 40 starts of H2* on the clean face broke up, so it may split as it lands. Its state is only the lowest that stayed whole."]}, "run_times": ["a search for a fragment's layers with the learned potential PET-MAD (220 atoms): 5,787 s on 16 vCPUs (AMD EPYC).", "anneals by molecular dynamics, and relaxations with a learned potential, and not DFT (145 atoms): 132 s on one shared H100.", "relaxations with a learned potential, and not DFT (145 atoms): 2 s on one shared H100.", "rev-vdW-DF2 relaxation of a slab in our DFT code, 4 runs (145 atoms): 208 to 431 s each on 16 vCPUs (AMD EPYC).", "rev-vdW-DF2 single point on a slab in our DFT code, with a search for lower electronic states, 3 runs (145 to 147 atoms): 79 to 949 s each on 16 vCPUs (AMD EPYC, Intel Xeon).", "a search for a fragment's poses with the learned potential PET-MAD (102 atoms): 235 s on 16 vCPUs (AMD EPYC).", "a search for a step's saddles with the learned potential PET-MAD, 2 runs (102 to 147 atoms): 951 to 2,114 s each on 16 vCPUs (AMD EPYC).", "a search for a fragment's poses among spectators with the learned potential PET-MAD (147 atoms): 1,363 s on 16 vCPUs (AMD EPYC).", "rev-vdW-DF2 search for a saddle and its ends in our DFT code, with the learned potential PET-MAD choosing the steps (147 atoms): 1,966 s on 16 vCPUs (Intel Xeon).", "r²SCAN+rVV10 single point on a slab in our DFT code, with a search for lower electronic states, 2 runs (145 to 147 atoms): 352 to 740 s each on 16 vCPUs (AMD EPYC, Intel Xeon).", "optB88-vdW single point on a slab in our DFT code, with a search for lower electronic states, 2 runs (145 to 147 atoms): 139 to 153 s each on 16 vCPUs (AMD EPYC).", "RPBE single point on a slab in our DFT code, with a search for lower electronic states, 2 runs (145 to 147 atoms): 77 to 180 s each on 16 vCPUs (AMD EPYC).", "rev-vdW-DF2 force constants of an adsorbate by finite differences in our DFT code (147 atoms): 460 s on 16 vCPUs (Intel Xeon)."]}